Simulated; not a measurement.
{"formula": "Rb4P2Se9", "space_group": "C2/c", "property": "relaxed structure and formation energy", "method": {"name": "r²SCAN+rVV10", "program": "dft", "known_error": "On compounds with a large volume per atom in our tests, it missed measured formation enthalpies by 0.06 eV per atom and volumes by 1.7% on average. Its competing phases and elements may have used any of our builds. Put on one zero, their energies agreed within 0.13 meV per atom in nine of ten, but about one magnetic run in fifty ended in another state."}, "notes": ["A learned potential took the relaxation's first steps, and DFT finished it. No distortion of lower symmetry was looked for, except any that an order of spins or orbitals brings, so the crystal may be unstable against one.", "The hull is built from a list of measured and predicted phases of these elements, in the same method. Most of those were relaxed by a learned potential and then loosely by DFT, which in a few left the potential's cell as it was.", "A label such as Rb1 counts that element's sites, in the structure's order.", "The formation energy is relative to bcc Rb, black P (measured enthalpies usually start from red P or else from white P, which lies higher) and trigonal Se.", "Our list of phases has no other structure of this formula, so none was compared.", "The gap in r²SCAN+rVV10 is typically 20 to 30% too narrow, by our tests."], "structure": {"cell": {"a": 9.637, "b": 10.46, "c": 19.058, "beta": 93.27}, "sites": [["Rb", "8f", 0.0319, 0.2501, 0.4748], ["Rb", "8f", 0.1593, 0.0897, 0.8219], ["P", "8f", 0.2382, 0.0065, 0.617], ["Se", "4e", 0, 0.3992, 0.25], ["Se", "8f", 0.0237, 0.4796, 0.8535], ["Se", "8f", 0.1276, 0.1309, 0.1777], ["Se", "8f", 0.1806, 0.2009, 0.6423], ["Se", "8f", 0.2485, 0.4679, 0.9951]], "relaxed_in": "r²SCAN+rVV10", "before_relaxation": {"source": "a calculated one from the Materials Project", "space_group": "C2/c", "cell": {"a": 9.788, "b": 10.631, "c": 19.33, "beta": 93.21}, "sites": [["Rb", "8f", 0.0323, 0.2481, 0.4743], ["Rb", "8f", 0.1597, 0.0934, 0.8207], ["P", "8f", 0.2378, 0.0076, 0.618], ["Se", "4e", 0, 0.3992, 0.25], ["Se", "8f", 0.0276, 0.4825, 0.8525], ["Se", "8f", 0.1272, 0.1277, 0.1769], ["Se", "8f", 0.1794, 0.1989, 0.6415], ["Se", "8f", 0.2451, 0.4682, 0.992]]}}, "values": {"formation_energy_eV_per_atom": -0.795, "energy_above_hull_meV_per_atom": 0, "cohesive_energy_eV_per_atom": 3.11, "band_gap_eV": 1.76, "gap_is_direct": true, "least_direct_gap_eV": 1.76, "density_g_per_cm3": 3.86, "volume_Å3_per_atom": 31.97, "magnetic_order": "none", "dimensions_of_bonding": 3, "is_polar": false, "nearest_neighbours_Å": {"P–Se": 2.16, "Se–Se": 2.35, "Rb–Se": 3.44}, "neighbours": {"Rb1": "9 Se at 3.44 to 4.12 Å [1 more Se at 4.55 Å]", "Rb2": "8 Se at 3.57 to 3.71 Å [2 more Se at 4.33 to 4.39 Å]", "P": "4 Se at 2.16 to 2.35 Å", "Se1": "2 Se at 2.35 Å (115° apart) and 2 Rb at 3.63 Å", "Se2": "1 Se at 2.35 Å, 1 P at 2.35 Å (Se–Se–P 101°) and 3 Rb (1 at 3.65, 1 at 3.71 and 1 at 4.12 Å)", "Se3 and Se4": "1 P at 2.16 to 2.17 Å and 4 Rb at 3.44 to 3.69 Å", "Se5": "1 P at 2.19 Å and 5 Rb (3 at 3.60, 1 at 3.62 and 1 at 3.66 Å)"}, "shortest_distances_of_other_pairs_Å": {"Rb–P": 3.86, "Rb–Rb": 4.0}, "lowest_mixture_of_other_formulas": [{"formula": "Rb2PSe5", "space_group": "P-1", "share_of_atoms": 0.8, "formation_energy_eV_per_atom": -0.74, "structure_is_by_analogy": true}, {"formula": "Rb4P2Se6", "space_group": "P2_1/c", "share_of_atoms": 0.2, "formation_energy_eV_per_atom": -0.981, "structure_is_by_analogy": true}], "energy_above_that_mixture_meV_per_atom": -6}, "notes_on_the_results": {"notes": ["No moments survive from a start with parallel spins.", "The band gap is direct, at the zone-boundary point k = (0.5, 0.5, −0.5). Here k is in the reciprocal axes of the conventional cell."]}, "run_times": {"relaxation_and_ground_state": ["The learned potential PET-MAD, first guess at the structure, which DFT may not use (30 atoms): 15 s on 4 vCPUs (Intel Xeon).", "r²SCAN+rVV10 single point, 2 runs (30 atoms): 55 s (48 k-points) and 97 s (15 k-points, spin-polarised) on 4 vCPUs (Intel Xeon 6975P-C).", "r²SCAN+rVV10 relaxation (30 atoms, 15 k-points, 9 steps): 41 s on 16 vCPUs (AMD EPYC).", "r²SCAN+rVV10 single point with band energies, 2 runs (30 atoms, 16 k-points): 23 s (bands at 12 k-points) and 34 s (bands at 40 k-points) on 16 vCPUs.", "Together these used 37 vCPU-minutes."]}}